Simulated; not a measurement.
{"formula": "Sr2NiB10", "space_group": "Pbam", "property": "optical response and colour of a metal", "method": {"name": "r²SCAN", "program": "dft", "known_error": "In our tests on 21 metals, its reflectance near 633 nm missed the measured one by 4 percentage points in the median, but by 19 to 28 in copper, TiN and AuAl₂, and in an earlier test by 38 in VN."}, "notes": ["The spectrum is that of independent particles, without local fields or spin–orbit coupling. The free electrons' damping isn't calculated, but taken as 0.1 eV. The transitions between bands are smeared by 0.1 eV, and their lifetimes, which would smooth peaks and dips, are left out.", "A reflectance is a flat surface's at normal incidence, and the colour is that of its mirror reflection in daylight. They and ε are means over polarisations. The film is free-standing and has that mean ε, and the sunlight is AM1.5G. The sphere is far smaller than the wavelength, and a value for a range is a mean over photon energy."], "caution": "Some of these results are doubtful; see the notes after them.", "values": {"unscreened_plasma_energy_of_free_electrons_eV": null, "polarisation_of_plasmon_and_onset": "none, as they are those of the mean ε", "lowest_plasmon_eV": null, "interband_onset_eV": null, "reflectance_percent": {"450 nm": 39, "550 nm": 47, "633 nm": 46, "650 nm": 46}, "permittivity_at_633_nm": {"ε1": 8.1, "ε2": 18}, "interband_ε2": {"0.5 eV": 4.6, "0.75 eV": 2.6, "1 eV": 3.7, "1.25 eV": 7.3, "1.5 eV": 15, "2 eV": 18, "3 eV": 7.5, "5 eV": 4.6}, "colour_CIELAB": {"L*": 73, "a*": -2, "b*": 7, "C*": 8}, "sunlight_absorbed_by_an_opaque_piece_percent": 59, "daylight_through_a_10_nm_film_percent": 30, "width_of_hyperbolic_range_eV": 0.08, "absorption_of_a_small_sphere_in_water_um2_per_um3": {"400 to 700 nm": 17, "700 to 1350 nm": 2.7}, "mean_interband_ε2_from_800_to_2500_nm": 6.0}, "structure": {"cell": {"a": 5.687, "b": 11.289, "c": 4.249}, "sites": [["Sr", "4g", 0.1908, 0.3636, 0], ["Ni", "2b", 0, 0, 0.5], ["B", "4h", 0.0295, 0.1866, 0.5], ["B", "4h", 0.1287, 0.5424, 0.5], ["B", "4h", 0.1656, 0.6972, 0.5], ["B", "8i", 0.1956, 0.1119, 0.2045]], "relaxed_in": "r²SCAN", "starting_structure": "a calculated one from the Alexandria database"}, "ground_state": {"method": "r²SCAN", "program": "dft", "energy_above_hull_meV_per_atom": 60, "magnetic_order": "none"}, "notes_on_the_results": {"notes": ["In this method it is a semimetal, whose few free carriers depend on how the Fermi level is smeared. Their plasma energy comes out about 1.3 eV (1.0 along a, 1.3 along b and 1.7 along c), which is too rough to count as a value, and the plasmon gets none either.", "Up to 8 eV, the mean ε₂ of the transitions between bands has a local peak of 18 at 1.8 eV. It is already over 1 at 0.3 eV, the lowest energy that is looked at, so no onset is given.", "At 633 nm, by axis, ε is 5.6 + 21i along a, 8.5 + 23i along b and 10 + 8.1i along c. Depending on the polarisation, it reflects 51% along a, 52% along b and 34% along c, a contrast of 18 points.", "The absorption of a small sphere of it in water has no strong, clear peak between 0.5 and 5 eV. The sphere's plasmon needs ε₁ near −3.5 and a small ε₂.", "From 0.39 eV to 0.47 eV the crystal is hyperbolic: ε₁ is negative for one polarisation and positive for another, and in both larger in size than ε₂. The loss matters least at 0.40 eV, where ε is 8.2 + 6.8i along a, 3.1 + 8.6i along b and −18 + 15i along c. Its lower end is set by the positive ε₁, and just beyond it ε is 7.5 + 7.5i along a. Its upper end is set by the negative ε₁, and just beyond it ε is −8.9 + 9.3i along c."]}, "run_times": {"this_property": ["r²SCAN single point with independent-particle optics (26 atoms, 216 k-points, 191 bands, k·p interpolation between the k-points): 69 s on 16 vCPUs (AMD EPYC)."]}}